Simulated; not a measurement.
{"formula": "BaZn(TeO3)Cl2", "space_group": "Pnma", "property": "Bader charges", "method": {"name": "r²SCAN, with Bader's analysis of the density", "program": "our DFT code", "known_error": "In our tests on over 100 crystals, our DFT code's and VASP's mean charges of an element differed by 0.01 e in the median, and by about 0.3 e at most, in perchlorates, where our DFT code's match a calculation with all the electrons."}, "notes": ["Sites are numbered by element in the order of the structure's list, and are given only where an element's atoms differ by 0.05 e or more.", "A Bader charge is not an oxidation state: in a salt it's usually smaller, and in an alloy it also counts how the atoms share the space.", "Our own script averages the atoms' charges, and gives any maximum of the density on a bond between two like atoms of a non-metal or metalloid to those atoms.", "The values leave out spin–orbit coupling.", "The remaining notes are on the crystal's structure and ground state.", "The gap in r²SCAN is typically 20 to 30% too narrow, by our tests."], "values": {"mean_charges_e": {"Ba": 1.66, "Zn": 1.3, "Te": 2.32, "Cl": -0.73, "O": -1.27}, "charges_of_unlike_sites_e": {"Zn1": 1.32, "Zn2": 1.27, "Cl1": -0.72, "Cl2": -0.7, "Cl3": -0.81, "Cl4": -0.69}, "mean_basin_volumes_Å3": {"Ba": 24.6, "Zn": 11.2, "Te": 23.4, "Cl": 31.8, "O": 14.9}}, "structure": {"cell": {"a": 12.404, "b": 5.639, "c": 19.31}, "sites": [["Ba", "4c", 0.0559, 0.25, 0.2098], ["Ba", "4c", 0.167, 0.25, 0.6703], ["Zn", "4c", 0.0111, 0.25, 0.4062], ["Zn", "4c", 0.4299, 0.25, 0.5734], ["Te", "4c", 0.2253, 0.25, 0.0476], ["Te", "4c", 0.3604, 0.25, 0.8396], ["Cl", "4c", 0.0609, 0.25, 0.8437], ["Cl", "4c", 0.1214, 0.25, 0.4972], ["Cl", "4c", 0.3027, 0.25, 0.2611], ["Cl", "4c", 0.44, 0.25, 0.4582], ["O", "4c", 0.3403, 0.25, 0.7457], ["O", "4c", 0.3568, 0.25, 0.0931], ["O", "8d", 0.0352, 0.5063, 0.3389], ["O", "8d", 0.1691, 0.0068, 0.1034]], "relaxed_in": "r²SCAN", "starting_structure": "a calculated one from the Materials Project"}, "ground_state": {"method": "r²SCAN", "program": "our DFT code", "energy_above_hull_meV_per_atom": 0, "magnetic_order": "none"}, "run_times": {"this_property": ["Our DFT code, r²SCAN single point with Bader charges (64 atoms, 36 k-points): 92 s on 16 vCPUs (Intel Xeon)."]}}